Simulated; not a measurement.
{"formula": "Ca2Pd4InSi3", "space_group": "P-4m2", "property": "relaxed structure and formation energy", "method": {"name": "r²SCAN", "program": "dft", "known_error": "On alloys and other crystals with few anions or none in our tests, it missed measured formation enthalpies by 0.05 eV per atom and volumes by 1.5% on average. Its competing phases and elements may have used any of our builds. Put on one zero, their energies agreed within 0.13 meV per atom in nine of ten, but about one magnetic run in fifty ended in another state."}, "notes": ["A learned potential took the relaxation's first steps, and DFT finished it. No distortion of lower symmetry was looked for, except any that an order of spins or orbitals brings, so the crystal may be unstable against one.", "The hull is built from a list of measured and predicted phases of these elements, in the same method. Most of those were relaxed by a learned potential and then loosely by DFT, which in a few left the potential's cell as it was.", "In our tests the cohesive energies of 22 transition metals missed by 0.4 eV per atom on average, and a compound carries its elements' errors in proportion.", "The states at the Fermi level are averaged over about 0.1 eV.", "A label such as Pd1 counts that element's sites, in the structure's order.", "Our list of phases has no other structure of this formula, so none was compared."], "values": {"formation_energy_eV_per_atom": -0.734, "energy_above_hull_meV_per_atom": 60, "cohesive_energy_eV_per_atom": 4.43, "band_gap_eV": 0.0, "states_at_fermi_level_per_eV_per_atom": 0.46, "unenhanced_sommerfeld_coefficient_mJ_per_K2_per_mol_of_atoms": 1.09, "density_g_per_cm3": 6.32, "volume_Å3_per_atom": 18.53, "magnetic_order": "none", "dimensions_of_bonding": 3, "is_polar": false, "nearest_neighbours_Å": {"Pd–Si": 2.36, "Pd–In": 2.64, "Ca–Pd": 3.18}, "neighbours": {"Ca": "8 Pd (4 at 3.18 and 4 at 3.28 Å), 6 Si (4 at 3.25 and 2 at 3.40 Å) and 2 In at 3.40 Å [1 more Si at 3.75 Å]", "Pd1 and Pd2": "4 Si at 2.45 Å, 4 Pd at 2.99 Å and 4 Ca at 3.28 Å", "Pd3": "3 Si (1 at 2.36 and 2 at 2.64 Å), 2 In at 2.64 Å and 4 Ca at 3.18 Å", "In": "4 Pd at 2.64 Å, 4 Si at 2.99 Å and 4 Ca at 3.40 Å [distorted cuboctahedron]", "Si1": "4 Pd at 2.64 Å, 4 In at 2.99 Å and 4 Ca at 3.40 Å [distorted cuboctahedron]", "Si2": "5 Pd (1 at 2.36 and 4 at 2.45 Å) and 4 Ca at 3.25 Å [1 more Ca at 3.75 Å]"}, "shortest_distances_of_other_pairs_Å": {"Si–Si": 3.88}, "lowest_mixture_of_other_formulas": [{"formula": "CaPd2Si2", "space_group": "I4/mmm", "share_of_atoms": 0.5, "formation_energy_eV_per_atom": -0.815, "structure_is_from": "the Materials Project"}, {"formula": "CaPd3Si2", "space_group": "Imm2", "share_of_atoms": 0.3, "formation_energy_eV_per_atom": -0.814, "structure_is_by_analogy": true}, {"formula": "CaPdIn2", "space_group": "Cmcm", "share_of_atoms": 0.2, "formation_energy_eV_per_atom": -0.715, "structure_is_from": "the Materials Project"}], "energy_above_that_mixture_meV_per_atom": 60}, "structure": {"cell": {"a": 4.229, "c": 10.363}, "sites": [["Ca", "2g", 0, 0.5, 0.2425], ["Pd", "1a", 0, 0, 0], ["Pd", "1b", 0.5, 0.5, 0], ["Pd", "2g", 0, 0.5, 0.6525], ["In", "1c", 0.5, 0.5, 0.5], ["Si", "1d", 0, 0, 0.5], ["Si", "2g", 0, 0.5, 0.8806]], "relaxed_in": "r²SCAN", "before_relaxation": {"source": "a calculated one from the Alexandria database", "space_group": "P-4m2", "cell": {"a": 4.229, "c": 10.561}, "sites": [["Ca", "2g", 0, 0.5, 0.2413], ["Pd", "1a", 0, 0, 0], ["Pd", "1b", 0.5, 0.5, 0], ["Pd", "2g", 0, 0.5, 0.6534], ["In", "1c", 0.5, 0.5, 0.5], ["Si", "1d", 0, 0, 0.5], ["Si", "2g", 0, 0.5, 0.8792]]}}, "notes_on_the_results": {"notes": ["The formation energy is relative to fcc Ca, fcc Pd (ferromagnetic in r²SCAN, unlike the real metal; the moments lower that metal by about 10 meV per Pd atom), tetragonal In and diamond Si.", "No lower state came from starting with parallel or opposed spins."]}, "run_times": {"relaxation_and_ground_state": ["The learned potential PET-MAD, first guess at the structure, which DFT may not use (10 atoms): 17 s on 4 vCPUs (AMD EPYC).", "r²SCAN single point, 10 runs (10 atoms): from 15 s (256 k-points, light settings) to 56 s (196 k-points, spin-polarised, light settings) on 4 vCPUs (Intel Xeon), summing to 4.8 min.", "r²SCAN single point, 2 runs (20 atoms, spin-polarised, light settings): 14 s (98 k-points) and 37 s (128 k-points) on 16 vCPUs (Intel Xeon).", "r²SCAN relaxation (10 atoms, 196 k-points, 5 steps): 28 s on 4 vCPUs (Intel Xeon).", "r²SCAN single point with band energies (10 atoms, 256 k-points, bands at 126 k-points): 18 s on 16 vCPUs (Intel Xeon).", "Together these used 41 vCPU-minutes."]}}